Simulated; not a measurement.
{"material": "amorphous B₀.₈Sc₀.₂O₁.₅ on GaAs", "family": "amorphous insulators on silicon, germanium and other cubic channels", "design": {"channel": "GaAs", "host": "B", "guest": "Sc", "share": 0.2, "nitrogen": 0}, "what": "one periodic stack of amorphous B₀.₈Sc₀.₂O₁.₅ and GaAs(001), with two interfaces", "formula": "Ga48Sc13As40B51O108", "method": "A stack is periodic, with two abrupt interfaces on GaAs(001), and has no native oxide, interlayer, hydrogen or fixed charge. Both of the channel's faces end in Ga. The insulator has just enough extra anions to take the electrons of the faces' cut bonds. The insulator was melted and quenched between the faces by the learned potential PET-MAD, with every mass set to 25 u, under restraints that keep the channel whole, its back bonds free of anions, the anions apart and the film unpolarised. Then r²SCAN relaxed it for up to about eight steps at one k-point, with the channel's inner planes held, and lined up the two sides by the potentials at their atoms. The insulator's edges are medians over 6 cells of the glass alone, which PET-MAD quenched and r²SCAN relaxed. They are from PBE0 with 1/ε∞ of exact exchange, in one snapshot of PET-MAD's zero-point and 300 K vibrations. The channel's edges are HSE06's at r²SCAN's lattice, with the valence edge raised as spin–orbit coupling raises r²SCAN's. The code is our DFT code, but for the channel's lattice and spin–orbit shift and the glass's ε∞, which are VASP's.", "check_against_measurements": {"summary": "This method failed its check, against internal photoemission from one group on 12 channels and photoemission from seven groups on silicon. Between channels, a change in the insulator's conduction edge over the channel's valence edge was 0.68 eV off (root mean square), where 0.5 was allowed and predicting no change gives 0.70. A change of insulator was 0.69 eV off for electrons, against 0.64, and 0.87 for holes, against 0.92. Without silica, both were about twice as far off as predicting no change. Against internal photoemission, the conduction edges of insulators other than silica lay 0.5 eV too low on silicon, on average, and 0.5 eV too high on germanium. Barriers for holes were 0.7 eV too high on average, and Al₂O₃'s and HfO₂'s on silicon 0.9 to 2.3 eV too high. Nine of the alloy channels weren't compared, SiGe among them. The channel's gap, which the barrier for electrons subtracts, is unchecked, as are the density, the permittivity and the bonds.", "properties": {}}, "caveats": ["The potential feels no long-range field, and it sets where the ions near the interface end up, and so the interface's dipole. Melting eight pairs again in r²SCAN moved their mean barriers by up to 0.7 eV, and the standard errors leave that out.", "A stack has a gap if r²SCAN gives it over 0.3 eV at its one k-point. The others are averaged in, and the mean is unsound if they are the majority.", "By our own rule, a cell is partly crystallised if its cations' strongest Bragg peak is over half a perfect crystal's. Glassy ones have 0.15 to 0.4 of it, and some lie between.", "The hybrid's gaps of these glasses can miss those of real films by about 2 eV either way. Silica's is 9.9 eV against a measured 8.9 (Afanas'ev and Stesmans, 2000)."], "this_stack": {"electron_barrier_ev": 4.445, "hole_barrier_ev": 3.107, "r2scan_gap_at_one_k_point_ev": 0.241}, "mean_of_all_stacks": {"electron_barrier_ev": 3.597, "hole_barrier_ev": 3.955, "percent_with_a_gap": 90.0}, "partly_crystallised": false, "strongest_bragg_peak_of_the_cations": 0.17, "mean_atom_of_the_channel_faces": {"bonds_to_insulator_anions": 1.812, "bonds_to_insulator_cations": 0.0, "bonds_along_the_face": 0.125, "share_with_under_four_bonds": 0.062}, "largest_force_left_ev_angstrom": 0.121, "quench_ps": 13.8, "structure_from_learned_potential": {"lattice_angstrom": [[11.336, 0.0, 0.0], [0.0, 11.336, 0.0], [0.0, 0.0, 35.358]], "sites_fractional": [["Ga", 0.0245, 0.0293, 0.4021], ["Ga", 0.244, 0.2459, 0.3932], ["Ga", 0.9963, 0.5008, 0.3866], ["Ga", 0.2876, 0.7861, 0.4023], ["Ga", 0.4414, 0.9468, 0.4036], ["Ga", 0.7986, 0.2983, 0.407], ["Ga", 0.5139, 0.5094, 0.4087], ["Ga", 0.7659, 0.7618, 0.3973], ["As", 0.1235, 0.3691, 0.3527], ["As", 0.3825, 0.1202, 0.3612], ["As", 0.1305, 0.8821, 0.3625], ["As", 0.3765, 0.6204, 0.3644], ["As", 0.6387, 0.3842, 0.3649], ["As", 0.8761, 0.1349, 0.3641], ["As", 0.6154, 0.8745, 0.3636], ["As", 0.8708, 0.6334, 0.3539], ["Ga", 0.9944, 0.2434, 0.3187], ["Ga", 0.2517, 0.0039, 0.321], ["Ga", 0.0077, 0.7589, 0.3207], ["Ga", 0.2547, 0.5041, 0.321], ["Ga", 0.508, 0.2527, 0.3236], ["Ga", 0.7461, 0.0013, 0.3242], ["Ga", 0.4999, 0.7443, 0.3228], ["Ga", 0.7472, 0.4995, 0.3192], ["As", 0.125, 0.125, 0.2805], ["As", 0.375, 0.375, 0.2805], ["As", 0.125, 0.625, 0.2805], ["As", 0.375, 0.875, 0.2805], ["As", 0.625, 0.125, 0.2805], ["As", 0.875, 0.375, 0.2805], ["As", 0.625, 0.625, 0.2805], ["As", 0.875, 0.875, 0.2805], ["Ga", 0.0, 0.0, 0.2405], ["Ga", 0.25, 0.25, 0.2405], ["Ga", 0.0, 0.5, 0.2405], ["Ga", 0.25, 0.75, 0.2405], ["Ga", 0.5, 0.0, 0.2405], ["Ga", 0.75, 0.25, 0.2405], ["Ga", 0.5, 0.5, 0.2405], ["Ga", 0.75, 0.75, 0.2405], ["As", 0.125, 0.375, 0.2004], ["As", 0.375, 0.125, 0.2004], ["As", 0.125, 0.875, 0.2004], ["As", 0.375, 0.625, 0.2004], ["As", 0.625, 0.375, 0.2004], ["As", 0.875, 0.125, 0.2004], ["As", 0.625, 0.875, 0.2004], ["As", 0.875, 0.625, 0.2004], ["Ga", 0.0, 0.25, 0.1603], ["Ga", 0.25, 0.0, 0.1603], ["Ga", 0.0, 0.75, 0.1603], ["Ga", 0.25, 0.5, 0.1603], ["Ga", 0.5, 0.25, 0.1603], ["Ga", 0.75, 0.0, 0.1603], ["Ga", 0.5, 0.75, 0.1603], ["Ga", 0.75, 0.5, 0.1603], ["As", 0.125, 0.125, 0.1202], ["As", 0.375, 0.375, 0.1202], ["As", 0.125, 0.625, 0.1202], ["As", 0.375, 0.875, 0.1202], ["As", 0.625, 0.125, 0.1202], ["As", 0.875, 0.375, 0.1202], ["As", 0.625, 0.625, 0.1202], ["As", 0.875, 0.875, 0.1202], ["Ga", 0.996, 0.0068, 0.0787], ["Ga", 0.2474, 0.2513, 0.0809], ["Ga", 0.0007, 0.4997, 0.0804], ["Ga", 0.2525, 0.7486, 0.0807], ["Ga", 0.5058, 0.9943, 0.0811], ["Ga", 0.756, 0.2475, 0.0794], ["Ga", 0.5027, 0.5012, 0.0796], ["Ga", 0.7447, 0.7548, 0.0788], ["As", 0.122, 0.3709, 0.0402], ["As", 0.3838, 0.1285, 0.0433], ["As", 0.1289, 0.8809, 0.0418], ["As", 0.3838, 0.6317, 0.0402], ["As", 0.6366, 0.3802, 0.0398], ["As", 0.8786, 0.1335, 0.0344], ["As", 0.6213, 0.8784, 0.0365], ["As", 0.8743, 0.6279, 0.0412], ["Ga", 0.9807, 0.2889, 0.9935], ["Ga", 0.2721, 0.9964, 0.0056], ["Ga", 0.0224, 0.7329, 0.0061], ["Ga", 0.2452, 0.509, 0.0078], ["Ga", 0.5454, 0.2166, 0.0092], ["Ga", 0.7337, 0.0197, 0.9964], ["Ga", 0.48, 0.7691, 0.9942], ["Ga", 0.7714, 0.4931, 0.9982], ["O", 0.2694, 0.8733, 0.536], ["O", 0.1352, 0.6215, 0.9913], ["O", 0.6833, 0.2662, 0.5377], ["O", 0.9254, 0.1975, 0.8925], ["B", 0.6814, 0.5828, 0.7234], ["O", 0.3336, 0.9628, 0.6807], ["O", 0.8823, 0.5033, 0.6443], ["O", 0.1119, 0.355, 0.8036], ["Sc", 0.501, 0.0382, 0.6614], ["B", 0.5493, 0.3963, 0.4803], ["B", 0.2798, 0.3978, 0.4579], ["O", 0.8112, 0.9089, 0.7399], ["B", 0.3385, 0.4598, 0.7041], ["O", 0.5855, 0.6008, 0.7468], ["B", 0.8848, 0.9115, 0.4509], ["O", 0.1386, 0.1426, 0.4179], ["O", 0.3836, 0.3499, 0.8486], ["B", 0.0808, 0.5395, 0.6019], ["O", 0.1151, 0.5981, 0.4028], ["B", 0.7844, 0.9461, 0.6469], ["B", 0.9044, 0.9812, 0.7384], ["O", 0.8443, 0.9303, 0.5581], ["B", 0.8597, 0.2043, 0.4785], ["Sc", 0.7772, 0.6431, 0.644], ["O", 0.6302, 0.556, 0.6364], ["B", 0.1555, 0.1289, 0.6448], ["B", 0.0492, 0.1662, 0.5812], ["O", 0.3139, 0.3621, 0.423], ["O", 0.0734, 0.0732, 0.916], ["Sc", 0.2703, 0.085, 0.7928], ["O", 0.5107, 0.3022, 0.5017], ["B", 0.2143, 0.9562, 0.6783], ["B", 0.6214, 0.4396, 0.6347], ["O", 0.7954, 0.4595, 0.8986], ["Sc", 0.4616, 0.2963, 0.7441], ["B", 0.7638, 0.1787, 0.5427], ["B", 0.4976, 0.2633, 0.6366], ["B", 0.1591, 0.0274, 0.9392], ["O", 0.4955, 0.1939, 0.558], ["B", 0.2682, 0.8362, 0.9485], ["O", 0.8914, 0.8312, 0.9099], ["O", 0.4182, 0.0069, 0.764], ["B", 0.5305, 0.8563, 0.5928], ["O", 0.2018, 0.9174, 0.9295], ["B", 0.7138, 0.3666, 0.7342], ["B", 0.4327, 0.0568, 0.4756], ["O", 0.0749, 0.839, 0.518], ["O", 0.4032, 0.7032, 0.739], ["B", 0.0342, 0.3778, 0.5576], ["O", 0.5352, 0.9121, 0.6268], ["O", 0.9045, 0.6222, 0.9126], ["O", 0.7744, 0.2305, 0.4537], ["O", 0.5925, 0.4915, 0.5005], ["O", 0.1573, 0.5675, 0.6298], ["O", 0.0123, 0.9399, 0.7495], ["O", 0.3245, 0.468, 0.8989], ["O", 0.7891, 0.2759, 0.7223], ["B", 0.227, 0.489, 0.6494], ["O", 0.7867, 0.8298, 0.6541], ["B", 0.2906, 0.2835, 0.6629], ["B", 0.9096, 0.6564, 0.5683], ["Sc", 0.9636, 0.4289, 0.9125], ["O", 0.6248, 0.1245, 0.9782], ["B", 0.8412, 0.9316, 0.9253], ["B", 0.5458, 0.601, 0.5051], ["O", 0.1665, 0.8802, 0.7063], ["O", 0.3704, 0.0308, 0.5682], ["O", 0.8889, 0.4115, 0.9742], ["B", 0.6316, 0.6529, 0.9455], ["O", 0.0321, 0.2559, 0.5555], ["O", 0.6627, 0.5863, 0.9761], ["B", 0.167, 0.9164, 0.5222], ["O", 0.4953, 0.003, 0.4478], ["O", 0.0673, 0.4262, 0.5909], ["Sc", 0.6969, 0.8546, 0.7051], ["B", 0.844, 0.1703, 0.8101], ["O", 0.7206, 0.3657, 0.6356], ["O", 0.143, 0.5465, 0.9277], ["O", 0.976, 0.2332, 0.4761], ["B", 0.3533, 0.9107, 0.5608], ["O", 0.0342, 0.7349, 0.9493], ["O", 0.0363, 0.2688, 0.943], ["O", 0.7121, 0.0168, 0.669], ["O", 0.9008, 0.6769, 0.5305], ["O", 0.8139, 0.6802, 0.5888], ["O", 0.5136, 0.3824, 0.6335], ["O", 0.3098, 0.1506, 0.8428], ["O", 0.2498, 0.3777, 0.6393], ["B", 0.1306, 0.6411, 0.4382], ["B", 0.3098, 0.4355, 0.8622], ["O", 0.2777, 0.5354, 0.6824], ["B", 0.8189, 0.1769, 0.7423], ["Sc", 0.7653, 0.1776, 0.6376], ["O", 0.3008, 0.4554, 0.9633], ["O", 0.7505, 0.6863, 0.4423], ["B", 0.1248, 0.916, 0.7426], ["O", 0.3508, 0.875, 0.9762], ["B", 0.3318, 0.5624, 0.5072], ["Sc", 0.3506, 0.864, 0.7321], ["O", 0.4346, 0.6225, 0.5163], ["O", 0.8305, 0.1387, 0.5122], ["O", 0.3381, 0.3388, 0.6999], ["B", 0.4451, 0.0915, 0.5454], ["Sc", 0.0814, 0.6553, 0.5206], ["O", 0.2493, 0.7201, 0.9437], ["B", 0.3571, 0.2502, 0.8283], ["O", 0.2126, 0.9184, 0.7688], ["O", 0.0254, 0.6312, 0.5815], ["Sc", 0.9558, 0.9829, 0.5156], ["O", 0.9401, 0.2412, 0.8088], ["O", 0.1395, 0.0318, 0.5139], ["O", 0.5097, 0.1383, 0.7185], ["O", 0.2343, 0.5804, 0.527], ["O", 0.8346, 0.8838, 0.4847], ["B", 0.1197, 0.4185, 0.8364], ["O", 0.4148, 0.4923, 0.7329], ["O", 0.777, 0.1544, 0.7783], ["O", 0.3397, 0.488, 0.4754], ["O", 0.1825, 0.3435, 0.4746], ["O", 0.2034, 0.1973, 0.6721], ["B", 0.8459, 0.3914, 0.6412], ["O", 0.6241, 0.8278, 0.5714], ["O", 0.8166, 0.9309, 0.9627], ["O", 0.6182, 0.3457, 0.755], ["O", 0.2229, 0.4837, 0.8404], ["O", 0.1241, 0.1737, 0.6104], ["O", 0.6269, 0.6935, 0.497], ["O", 0.4189, 0.8293, 0.578], ["B", 0.6433, 0.6743, 0.457], ["B", 0.7878, 0.5734, 0.906], ["B", 0.8696, 0.0241, 0.5831], ["O", 0.3915, 0.2154, 0.6466], ["O", 0.1917, 0.0835, 0.9711], ["O", 0.066, 0.5892, 0.4672], ["O", 0.5336, 0.9316, 0.7156], ["B", 0.8511, 0.1103, 0.8782], ["B", 0.2569, 0.4897, 0.9296], ["O", 0.7407, 0.4775, 0.7204], ["Sc", 0.1646, 0.1585, 0.4744], ["O", 0.7195, 0.6748, 0.702], ["O", 0.8154, 0.0221, 0.9015], ["B", 0.9407, 0.7328, 0.9234], ["O", 0.7838, 0.1299, 0.5774], ["O", 0.6918, 0.6441, 0.9116], ["O", 0.2095, 0.7293, 0.4448], ["O", 0.9019, 0.2862, 0.6409], ["O", 0.5471, 0.3914, 0.4427], ["O", 0.8585, 0.0096, 0.6236], ["B", 0.4946, 0.0326, 0.7356], ["O", 0.8072, 0.1157, 0.8426], ["O", 0.1427, 0.0095, 0.6528], ["Sc", 0.7512, 0.7909, 0.5373], ["O", 0.8661, 0.8773, 0.4146], ["O", 0.9767, 0.9963, 0.453], ["Sc", 0.0158, 0.4105, 0.4729], ["O", 0.4819, 0.0458, 0.5115], ["O", 0.0029, 0.4452, 0.5273], ["O", 0.5418, 0.7321, 0.9488], ["O", 0.5852, 0.1805, 0.6355], ["B", 0.0566, 0.2476, 0.7984], ["B", 0.4668, 0.6048, 0.7398], ["B", 0.0143, 0.1775, 0.9182], ["O", 0.5455, 0.6434, 0.437], ["O", 0.0417, 0.413, 0.8651], ["B", 0.144, 0.6521, 0.9506], ["O", 0.3292, 0.1155, 0.4705], ["O", 0.3755, 0.2455, 0.789], ["O", 0.1173, 0.1559, 0.7845], ["B", 0.5633, 0.2556, 0.5324], ["O", 0.9881, 0.0629, 0.5726], ["O", 0.9147, 0.4104, 0.4221], ["O", 0.894, 0.0973, 0.726]]}, "structure_after_r2scan": {"lattice_angstrom": [[11.336, 0.0, 0.0], [0.0, 11.336, 0.0], [0.0, 0.0, 35.358]], "sites_fractional": [["Ga", 0.0257, 0.0273, 0.4014], ["Ga", 0.2454, 0.2446, 0.3948], ["Ga", 0.9941, 0.4992, 0.3869], ["Ga", 0.2902, 0.7876, 0.4064], ["Ga", 0.4429, 0.9477, 0.4057], ["Ga", 0.794, 0.2953, 0.4076], ["Ga", 0.4903, 0.4974, 0.4134], ["Ga", 0.761, 0.7578, 0.3978], ["As", 0.1234, 0.3664, 0.3537], ["As", 0.3825, 0.118, 0.3619], ["As", 0.1306, 0.8771, 0.3619], ["As", 0.3731, 0.6187, 0.3638], ["As", 0.6316, 0.3793, 0.365], ["As", 0.8738, 0.1322, 0.3631], ["As", 0.6131, 0.8743, 0.3641], ["As", 0.8666, 0.6305, 0.3543], ["Ga", 0.9937, 0.2428, 0.3191], ["Ga", 0.2512, 0.0026, 0.3216], ["Ga", 0.0048, 0.756, 0.3214], ["Ga", 0.2521, 0.5017, 0.3213], ["Ga", 0.505, 0.2504, 0.3238], ["Ga", 0.7442, 0.9987, 0.3246], ["Ga", 0.4986, 0.7443, 0.3232], ["Ga", 0.7432, 0.4963, 0.3201], ["As", 0.125, 0.125, 0.2805], ["As", 0.375, 0.375, 0.2805], ["As", 0.125, 0.625, 0.2805], ["As", 0.375, 0.875, 0.2805], ["As", 0.625, 0.125, 0.2805], ["As", 0.875, 0.375, 0.2805], ["As", 0.625, 0.625, 0.2805], ["As", 0.875, 0.875, 0.2805], ["Ga", 0.0, 0.0, 0.2405], ["Ga", 0.25, 0.25, 0.2405], ["Ga", 0.0, 0.5, 0.2405], ["Ga", 0.25, 0.75, 0.2405], ["Ga", 0.5, 0.0, 0.2405], ["Ga", 0.75, 0.25, 0.2405], ["Ga", 0.5, 0.5, 0.2405], ["Ga", 0.75, 0.75, 0.2405], ["As", 0.125, 0.375, 0.2004], ["As", 0.375, 0.125, 0.2004], ["As", 0.125, 0.875, 0.2004], ["As", 0.375, 0.625, 0.2004], ["As", 0.625, 0.375, 0.2004], ["As", 0.875, 0.125, 0.2004], ["As", 0.625, 0.875, 0.2004], ["As", 0.875, 0.625, 0.2004], ["Ga", 0.0, 0.25, 0.1603], ["Ga", 0.25, 0.0, 0.1603], ["Ga", 0.0, 0.75, 0.1603], ["Ga", 0.25, 0.5, 0.1603], ["Ga", 0.5, 0.25, 0.1603], ["Ga", 0.75, 0.0, 0.1603], ["Ga", 0.5, 0.75, 0.1603], ["Ga", 0.75, 0.5, 0.1603], ["As", 0.125, 0.125, 0.1202], ["As", 0.375, 0.375, 0.1202], ["As", 0.125, 0.625, 0.1202], ["As", 0.375, 0.875, 0.1202], ["As", 0.625, 0.125, 0.1202], ["As", 0.875, 0.375, 0.1202], ["As", 0.625, 0.625, 0.1202], ["As", 0.875, 0.875, 0.1202], ["Ga", 0.9966, 0.004, 0.0792], ["Ga", 0.2483, 0.2497, 0.0809], ["Ga", 0.0007, 0.4995, 0.0808], ["Ga", 0.2501, 0.7494, 0.0808], ["Ga", 0.5047, 0.9956, 0.0808], ["Ga", 0.7538, 0.2469, 0.0799], ["Ga", 0.5014, 0.501, 0.0802], ["Ga", 0.7439, 0.7546, 0.079], ["As", 0.1202, 0.3682, 0.0412], ["As", 0.3815, 0.1271, 0.0421], ["As", 0.1237, 0.8757, 0.0409], ["As", 0.3812, 0.6311, 0.0413], ["As", 0.63, 0.3766, 0.0406], ["As", 0.8753, 0.1284, 0.0366], ["As", 0.6173, 0.875, 0.0368], ["As", 0.8719, 0.625, 0.0418], ["Ga", 0.9732, 0.2842, 0.9978], ["Ga", 0.2658, 0.9945, 0.0057], ["Ga", 0.0196, 0.7235, 0.005], ["Ga", 0.2467, 0.504, 0.0091], ["Ga", 0.5431, 0.2141, 0.0076], ["Ga", 0.7333, 0.0141, 0.998], ["Ga", 0.4708, 0.7684, 0.9954], ["Ga", 0.7623, 0.492, 0.0005], ["O", 0.2592, 0.8712, 0.546], ["O", 0.1311, 0.6096, 0.9927], ["O", 0.6803, 0.2519, 0.5335], ["O", 0.8768, 0.175, 0.9087], ["B", 0.643, 0.571, 0.7214], ["O", 0.2894, 0.9386, 0.6758], ["O", 0.8583, 0.4799, 0.6444], ["O", 0.0823, 0.311, 0.8103], ["Sc", 0.4515, 0.0192, 0.6602], ["B", 0.5403, 0.3921, 0.4838], ["B", 0.2761, 0.3959, 0.4575], ["O", 0.7565, 0.895, 0.7404], ["B", 0.305, 0.4378, 0.7051], ["O", 0.5455, 0.5847, 0.744], ["B", 0.8874, 0.9039, 0.4482], ["O", 0.1382, 0.1394, 0.4173], ["O", 0.3434, 0.3178, 0.8457], ["B", 0.0538, 0.5209, 0.6023], ["O", 0.1124, 0.5972, 0.4027], ["B", 0.7859, 0.927, 0.6467], ["B", 0.8539, 0.9622, 0.7419], ["O", 0.8304, 0.9135, 0.5554], ["B", 0.8568, 0.193, 0.4769], ["Sc", 0.7555, 0.6221, 0.6442], ["O", 0.6109, 0.5324, 0.6337], ["B", 0.125, 0.1152, 0.6426], ["B", 0.0332, 0.1525, 0.5778], ["O", 0.3192, 0.3679, 0.4224], ["O", 0.0424, 0.0528, 0.9216], ["Sc", 0.236, 0.0478, 0.7916], ["O", 0.5001, 0.2964, 0.5043], ["B", 0.1691, 0.9371, 0.6747], ["B", 0.6014, 0.416, 0.6336], ["O", 0.7506, 0.4379, 0.9045], ["Sc", 0.4257, 0.272, 0.7441], ["B", 0.7583, 0.1627, 0.5397], ["B", 0.4759, 0.2404, 0.6375], ["B", 0.139, 0.015, 0.9422], ["O", 0.4991, 0.1787, 0.5591], ["B", 0.2567, 0.8284, 0.9508], ["O", 0.8676, 0.7979, 0.9147], ["O", 0.3765, 0.9733, 0.761], ["B", 0.5195, 0.8331, 0.6021], ["O", 0.1827, 0.9055, 0.9327], ["B", 0.6865, 0.3575, 0.7346], ["B", 0.4224, 0.0543, 0.4769], ["O", 0.0738, 0.8262, 0.5211], ["O", 0.3587, 0.6804, 0.7389], ["B", 0.0181, 0.364, 0.556], ["O", 0.5314, 0.8783, 0.6379], ["O", 0.882, 0.5895, 0.9163], ["O", 0.7705, 0.2182, 0.4523], ["O", 0.5735, 0.4889, 0.5049], ["O", 0.1304, 0.549, 0.6301], ["O", 0.9631, 0.9095, 0.7456], ["O", 0.3162, 0.4222, 0.9017], ["O", 0.7741, 0.2738, 0.7296], ["B", 0.2003, 0.4702, 0.6494], ["O", 0.783, 0.8101, 0.6534], ["B", 0.2642, 0.2652, 0.6616], ["B", 0.8894, 0.6398, 0.5678], ["Sc", 0.9128, 0.3875, 0.9156], ["O", 0.6292, 0.1217, 0.9789], ["B", 0.8285, 0.9054, 0.9279], ["B", 0.5289, 0.5999, 0.5068], ["O", 0.1207, 0.8619, 0.7023], ["O", 0.3855, 0.0145, 0.577], ["O", 0.8737, 0.399, 0.9774], ["B", 0.6202, 0.6514, 0.9473], ["O", 0.0194, 0.2427, 0.5519], ["O", 0.6591, 0.5929, 0.9789], ["B", 0.1628, 0.9075, 0.5268], ["O", 0.4938, 0.0057, 0.4501], ["O", 0.0377, 0.4079, 0.5911], ["Sc", 0.6614, 0.8444, 0.6984], ["B", 0.8239, 0.1581, 0.8219], ["O", 0.6993, 0.3408, 0.6342], ["O", 0.152, 0.5318, 0.9292], ["O", 0.9719, 0.2266, 0.4742], ["B", 0.3484, 0.8979, 0.57], ["O", 0.025, 0.7076, 0.9483], ["O", 0.0195, 0.2505, 0.9478], ["O", 0.7208, 0.001, 0.6698], ["O", 0.8845, 0.6681, 0.5304], ["O", 0.7908, 0.6573, 0.5878], ["O", 0.4934, 0.3587, 0.6342], ["O", 0.2617, 0.1205, 0.8415], ["O", 0.226, 0.3605, 0.638], ["B", 0.1268, 0.6374, 0.4385], ["B", 0.2764, 0.3938, 0.8665], ["O", 0.2465, 0.5146, 0.6831], ["B", 0.7949, 0.1788, 0.7527], ["Sc", 0.7437, 0.1526, 0.6355], ["O", 0.3105, 0.4482, 0.9662], ["O", 0.7308, 0.6836, 0.4419], ["B", 0.0767, 0.8908, 0.7393], ["O", 0.3426, 0.8721, 0.9768], ["B", 0.3181, 0.56, 0.5084], ["Sc", 0.3043, 0.8374, 0.728], ["O", 0.4177, 0.6257, 0.5167], ["O", 0.8294, 0.1251, 0.5101], ["O", 0.3082, 0.3178, 0.6991], ["B", 0.4427, 0.0767, 0.5493], ["Sc", 0.0659, 0.6438, 0.5215], ["O", 0.2438, 0.7121, 0.9466], ["B", 0.3169, 0.2164, 0.8269], ["O", 0.1663, 0.8881, 0.7651], ["O", 0.0026, 0.6138, 0.5819], ["Sc", 0.9501, 0.9627, 0.514], ["O", 0.9432, 0.1583, 0.8231], ["O", 0.1361, 0.0191, 0.5141], ["O", 0.4633, 0.1138, 0.7171], ["O", 0.2199, 0.5716, 0.5283], ["O", 0.8355, 0.8731, 0.4809], ["B", 0.0748, 0.3752, 0.8433], ["O", 0.3744, 0.47, 0.7355], ["O", 0.7614, 0.1846, 0.7901], ["O", 0.3312, 0.4859, 0.4764], ["O", 0.1782, 0.3364, 0.471], ["O", 0.1764, 0.1791, 0.6701], ["B", 0.8236, 0.3671, 0.6411], ["O", 0.6082, 0.8125, 0.5776], ["O", 0.821, 0.9239, 0.9656], ["O", 0.5818, 0.3272, 0.749], ["O", 0.173, 0.44, 0.8535], ["O", 0.1054, 0.1629, 0.6076], ["O", 0.612, 0.69, 0.4978], ["O", 0.4039, 0.8119, 0.5889], ["B", 0.625, 0.6707, 0.4575], ["B", 0.7602, 0.5532, 0.9094], ["B", 0.8563, 0.0071, 0.5803], ["O", 0.3654, 0.1965, 0.6455], ["O", 0.18, 0.0778, 0.9717], ["O", 0.06, 0.584, 0.4668], ["O", 0.4939, 0.9115, 0.7114], ["B", 0.8109, 0.093, 0.8874], ["B", 0.2586, 0.4687, 0.9321], ["O", 0.7098, 0.4698, 0.7209], ["Sc", 0.1558, 0.1489, 0.4746], ["O", 0.6774, 0.6616, 0.6985], ["O", 0.7931, 0.9829, 0.9005], ["B", 0.924, 0.7001, 0.9257], ["O", 0.7698, 0.1118, 0.5745], ["O", 0.6724, 0.6342, 0.9127], ["O", 0.206, 0.725, 0.4463], ["O", 0.8794, 0.2614, 0.642], ["O", 0.549, 0.3871, 0.446], ["O", 0.8485, 0.9906, 0.6202], ["B", 0.4523, 0.0056, 0.7331], ["O", 0.7629, 0.1265, 0.854], ["O", 0.1, 0.9979, 0.6503], ["Sc", 0.7305, 0.7738, 0.5417], ["O", 0.8695, 0.8698, 0.4118], ["O", 0.9796, 0.9892, 0.4513], ["Sc", 0.0113, 0.4033, 0.4715], ["O", 0.4554, 0.0311, 0.5141], ["O", 0.9955, 0.4357, 0.5259], ["O", 0.5313, 0.7313, 0.9503], ["O", 0.5601, 0.1533, 0.638], ["B", 0.0386, 0.2, 0.8025], ["B", 0.4262, 0.5844, 0.7397], ["B", 0.9831, 0.1554, 0.9269], ["O", 0.5248, 0.6364, 0.4392], ["O", 0.9817, 0.3751, 0.8667], ["B", 0.143, 0.635, 0.9513], ["O", 0.3223, 0.1163, 0.4696], ["O", 0.3463, 0.2057, 0.7885], ["O", 0.0944, 0.1301, 0.7777], ["B", 0.5592, 0.2435, 0.5325], ["O", 0.9743, 0.0484, 0.5693], ["O", 0.9097, 0.4069, 0.4216], ["O", 0.8516, 0.0833, 0.7386]]}, "definitions": "The barrier for holes is the channel's valence edge less the insulator's, and that for electrons is the insulator's conduction edge less the channel's. By our own rule, the glass's valence edge passes over one filled level for every 20 anions, which in oxides usually puts it 0.2 to 0.7 eV under the highest, and with nitrogen can put it further. Its conduction edge passes over up to as many empty levels that are spread over fewer than ten atoms.", "run_times": ["r²SCAN and HSE06 on the channel's crystal in our DFT code (8 atoms): 46 s on 16 vCPUs (Intel Xeon).", "melt, quench and vibrations of the glass with PET-MAD, 6 runs (125 atoms): 2,431 to 2,560 s each on 4 vCPUs (AMD EPYC).", "r²SCAN relaxation of the glass in our DFT code, 6 runs (125 atoms): 290 to 943 s each on 16 vCPUs (AMD EPYC).", "levels of the glass in our DFT code, once with HSE06 and twice with dielectric-dependent PBE0, 6 runs (125 atoms): 259 to 428 s each on 16 vCPUs (AMD EPYC, Intel Xeon).", "melt and quench of the insulator on the channel with PET-MAD, 10 runs (260 atoms): 1,146 to 5,089 s each on 16 vCPUs (AMD EPYC).", "r²SCAN relaxation of the stack in our DFT code, 10 runs (260 atoms): 197 to 626 s each on 16 vCPUs (AMD EPYC, Intel Xeon)."]}